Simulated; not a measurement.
{"reaction": "Te(OiPr)2 → Te(OH)(OiPr) + propene", "what": "Loss of an alkene from OiPr in diisopropoxotellurium, in the gas", "ligands": {"OiPr": "isopropoxo", "OH": "hydroxo"}, "about": "Each species is calculated as one uncharged molecule in vacuum, in its lowest form found, whatever its form in a real solid, liquid or vapour. Molecules are chosen to fill series, and some have never been made.", "series": ["Loss of an alkene from OiPr in M(OiPr)2, in the gas", "Loss of an alkene from X in TeX2, in the gas"], "method": {"program": "The DFT code, in Gaussian basis sets, with all electrons and scalar relativity (X2C).", "structures": "Shapes, conformers and spins were searched with the learned potential OrbMol-v2. The lowest few of each spin were then relaxed in PBE0-D3(BJ), which also gave the harmonic vibrations. That used x2c-TZVPPall on C and H, and the energies' basis on other atoms.", "energies": "Single points on those structures, each with a search for lower electronic states, in x2c-TZVPPall (quadruple zeta from K on) with added diffuse functions, and with no counterpoise correction. Open shells are unrestricted, and so is a singlet where that lowers it. Each species has the spin that is lowest in ωB97M-V, which is the main method. ωB97M(2) is a double hybrid.", "CCSD(T)": "On restricted Hartree–Fock orbitals, in x2c-TZVPPall, plus MP2's change on going to x2c-QZVPPall with added diffuse functions. Hf to Hg instead have cc-pwCVTZ-PP and cc-pwCVQZ-PP, with core potentials. The valence is correlated, with any shells just under it, and the rest is frozen. It isn't extrapolated to a complete basis.", "thermal_terms": "An ideal gas at 1 bar, of rigid rotors with PBE0-D3(BJ)'s unscaled harmonic vibrations. The entropy of modes under about 100 cm⁻¹ is damped by Grimme's formula. Only one conformer counts, so entropies and free energies of floppy molecules are rough. All the methods share these terms, and the spin–orbit shift.", "charges_and_bond_orders": "Intrinsic charges and spin populations come from the DFT code's own form of intrinsic atomic orbitals, and bond orders are Wiberg–Mayer indices in similar orbitals.", "spin_orbit_coupling": "Its shift is that of self-consistent two-component PBE0, in a triple-zeta basis with spin–orbit core potentials on heavy atoms. A light degenerate radical has its first-order lowering instead, and a free F, Cl or Br atom has its hydride's shift plus that lowering (an atom's from the DFT code's built-in PBE atom)."}, "check_against_measurements": "This kind of step is unchecked, as the check had no such case. On 16 measured enthalpies of reductive elimination (of H2, CH4, SiH4 or a halogen, mostly from groups 13 and 14), ωB97M-V is off by a mean of 11 kJ/mol (3.7%), and passes the marks that were set beforehand.", "check_of_the_search": "Of 139 random reactions that were searched again, with 2.5 times the effort and other random starts, 0 of 263 species and 2 of 32 saddles came out over 4 kJ/mol lower. The largest fall in a barrier was 41 kJ/mol (13%). The reaction enthalpies moved by a mean of 0.1 kJ/mol (0.04%). That leaves out 1 whose repeat hadn't ended.", "products_less_reactants": {"enthalpy_at_298_K_kJ_per_mol": {"ωB97M-V": 69.5, "PBE0-D3(BJ)": 77.6, "r²SCAN-D4": 73.4, "ωB97M(2)": 73.7, "CCSD(T)": 69.7}, "agreement": "The 5 values agree on its sign. They span 8 kJ/mol, or 12% of ωB97M-V's.", "its_parts_kJ_per_mol": {"ωB97M-V electronic energy": 79.2, "spin–orbit shift": -0.1, "PBE0-D3(BJ) zero-point energy": -11.9, "heating to 298 K": 2.2}, "PBE0-D3(BJ)_entropy_at_298_K_J_per_mol_K": 191, "ωB97M-V_Gibbs_energy_at_1_bar_kJ_per_mol": {"298 K": 12, "500 K": -28, "700 K": -69}, "D3(BJ)_dispersion's_part_of_PBE0's_value_kJ_per_mol": 13.9}, "barrier": {"path": "One step, in the reactant's spin, in which a hydrogen moves from the alkyl group's second carbon to the ligand's donor atom, whose bond to that group breaks. No other mechanism was searched, and one may be faster.", "search": "It's the lowest found in 40 tries with the learned potential OrbMol-v2, refined in PBE0-D3(BJ). It was followed downhill to both sides in PBE0-D3(BJ) too.", "check_against_measurements": "This kind of step is unchecked, as the check had no such case. A check on 9 measured activation energies (of β-hydride elimination from alkyls of B, Al and Ga, and of the decay of SiH4, Si2H6 and GeH4) missed its marks, as only 5 gave a saddle in PBE0. With ωB97M-V added for such saddles, 9 of the same cases give one, and ωB97M-V is off by a mean of 10 kJ/mol (6.3%), and most on Si2H6, whose saddle lies under its products. Its changes between like molecules are 83% off, and too few are clear for a verdict.", "from_the_separate_reactants_to_the_saddle_without_tunnelling": {"enthalpy_at_298_K_kJ_per_mol": {"ωB97M-V": 237.5, "PBE0-D3(BJ)": 223.2, "r²SCAN-D4": 201.9, "ωB97M(2)": 236.4, "CCSD(T)": 236.7}, "agreement": "The 5 values agree on its sign. They span 36 kJ/mol, or 15% of ωB97M-V's.", "its_parts_kJ_per_mol": {"ωB97M-V electronic energy": 258.1, "spin–orbit shift": 0.6, "PBE0-D3(BJ) zero-point energy": -22.1, "heating to 298 K": 1.0}, "PBE0-D3(BJ)_entropy_at_298_K_J_per_mol_K": 12, "ωB97M-V_Gibbs_energy_at_1_bar_kJ_per_mol": {"298 K": 234, "500 K": 231, "700 K": 229}, "D3(BJ)_dispersion's_part_of_PBE0's_value_kJ_per_mol": -1.6}, "saddle_in_PBE0-D3(BJ)": {"imaginary_wavenumber_cm⁻¹": 1485, "breaking": [{"bond": "C–H", "length_Å": 1.308, "order": 0.46}, {"bond": "O–C", "length_Å": 2.098, "order": 0.35}], "forming": [{"bond": "O–H", "length_Å": 1.329, "order": 0.34}], "moving_hydrogen's_intrinsic_charge_e": 0.32, "centre's_intrinsic_charge_e": 0.82, "atoms_Å": "Te 0.000 0.000 0.000; C -1.380 -0.339 -3.191; C -0.600 0.875 -2.730; C -0.987 2.127 -3.487; O -0.837 1.148 -1.349; H -2.450 -0.180 -3.039; H -1.205 -0.528 -4.252; H -1.080 -1.228 -2.633; H 0.471 0.683 -2.878; H -2.049 2.341 -3.344; H -0.414 2.983 -3.130; H -0.801 2.002 -4.556; C -3.535 -2.255 -0.395; C -3.442 -1.294 0.621; C -3.761 0.135 0.437; O -1.386 -1.294 0.202; H -3.994 -1.960 -1.333; H -3.647 -3.296 -0.113; H -2.251 -2.024 -0.494; H -3.267 -1.629 1.637; H -4.777 0.313 0.811; H -3.083 0.773 1.006; H -3.723 0.421 -0.613"}}, "rates": {"method": "Transition-state theory for this one path, with no tunnelling or recrossing. It's capped where the step or its reverse would outrun the collisions of hard spheres 5 Å across. It's the forward rate alone, in the high-pressure limit, so a small molecule at a reactor's pressure can be far slower, and a surface far faster. The rates aren't checked against measurements, and an error of 10 kJ/mol changes one 8-fold at 300 °C. The methods share their entropies, whose error can be tenfold too, and isn't in the spread.", "200 °C": {"log10_of_the_rate_per_s": {"ωB97M-V": -12.6, "PBE0-D3(BJ)": -11.0, "r²SCAN-D4": -8.7, "ωB97M(2)": -12.5, "CCSD(T)": -12.5}, "spread_across_methods_in_powers_of_ten": 3.9, "in_ωB97M-V": {"set_by": "the saddle", "ΔH_kJ_per_mol": 238, "log10_of_the_prefactor_of_exp(−ΔH/RT)_per_s": 13.7}}, "300 °C": {"log10_of_the_rate_per_s": {"ωB97M-V": -7.9, "PBE0-D3(BJ)": -6.6, "r²SCAN-D4": -4.7, "ωB97M(2)": -7.8, "CCSD(T)": -7.9}, "spread_across_methods_in_powers_of_ten": 3.2, "in_ωB97M-V": {"set_by": "the saddle", "ΔH_kJ_per_mol": 239, "log10_of_the_prefactor_of_exp(−ΔH/RT)_per_s": 13.8}}, "400 °C": {"log10_of_the_rate_per_s": {"ωB97M-V": -4.6, "PBE0-D3(BJ)": -3.5, "r²SCAN-D4": -1.9, "ωB97M(2)": -4.6, "CCSD(T)": -4.6}, "spread_across_methods_in_powers_of_ten": 2.8, "in_ωB97M-V": {"set_by": "the saddle", "ΔH_kJ_per_mol": 239, "log10_of_the_prefactor_of_exp(−ΔH/RT)_per_s": 13.9}}}, "species": [{"species": "Te(OiPr)2", "name": "diisopropoxotellurium", "formula": "C6H14O2Te", "spin": "singlet", "starts_relaxed": {"by the learned potential": 32, "by DFT, until clearly higher": 3}, "in_PBE0-D3(BJ)": {"bonds_to_the_centre": [{"ligand": "OiPr", "count": 2, "distances_Å": {"Te–O": 1.943}, "bond_order": 0.82, "relaxed_force_constant_N_per_m": 323, "ligand's_intrinsic_charge_e": -0.41}], "angles_degrees": {"O–Te–O": [101]}, "centre's_charge_e": {"intrinsic": 0.83, "Bader": 1.12}, "dipole_moment_D": 0.17, "highest_filled_level_eV": -5.97, "orbital_gap_eV": 4.7, "zero_point_energy_kJ_per_mol": 514.9, "entropy_at_298_K_J_per_mol_K": 461, "strongest_harmonic_infrared_bands_[cm⁻¹,km/mol]": [[855, 78], [968, 136], [1140, 177], [3131, 88], [3137, 66]], "atoms_Å": "Te 0.000 0.000 0.000; C -1.264 0.317 -3.295; C -0.288 1.259 -2.622; C -0.338 2.656 -3.199; O -0.590 1.386 -1.226; H -2.284 0.694 -3.189; H -1.035 0.228 -4.359; H -1.219 -0.676 -2.847; H 0.728 0.857 -2.727; H -1.339 3.077 -3.081; H 0.372 3.309 -2.691; H -0.095 2.636 -4.263; C -3.266 -2.517 0.631; C -2.634 -1.146 0.539; C -3.539 -0.133 -0.129; O -1.421 -1.309 -0.207; H -4.191 -2.471 1.209; H -2.589 -3.223 1.113; H -3.501 -2.891 -0.367; H -2.383 -0.793 1.548; H -4.465 -0.018 0.438; H -3.051 0.840 -0.196; H -3.789 -0.462 -1.139"}}, {"species": "Te(OH)(OiPr)", "name": "hydroxo(isopropoxo)tellurium", "formula": "C3H8O2Te", "spin": "singlet", "starts_relaxed": {"by the learned potential": 32, "by DFT, until clearly higher": 3}, "in_PBE0-D3(BJ)": {"bonds_to_the_centre": [{"ligand": "OH", "count": 1, "distances_Å": {"Te–O": 1.955}, "bond_order": 0.82, "relaxed_force_constant_N_per_m": 325, "ligand's_intrinsic_charge_e": -0.42}, {"ligand": "OiPr", "count": 1, "distances_Å": {"Te–O": 1.936}, "bond_order": 0.83, "relaxed_force_constant_N_per_m": 335, "ligand's_intrinsic_charge_e": -0.41}], "angles_degrees": {"O–Te–O": [99]}, "centre's_charge_e": {"intrinsic": 0.83, "Bader": 1.11}, "dipole_moment_D": 0.47, "highest_filled_level_eV": -6.08, "orbital_gap_eV": 4.64, "zero_point_energy_kJ_per_mol": 293.7, "entropy_at_298_K_J_per_mol_K": 387, "strongest_harmonic_infrared_bands_[cm⁻¹,km/mol]": [[428, 70], [620, 88], [972, 89], [1143, 98], [3877, 103]], "atoms_Å": "Te 0.000 0.000 0.000; O -1.054 1.638 0.163; H -0.694 2.297 -0.435; C 2.674 0.104 3.200; C 1.282 0.195 2.617; C 0.456 1.295 3.249; O 1.448 0.432 1.211; H 3.243 -0.693 2.721; H 3.206 1.046 3.051; H 2.623 -0.098 4.271; H 0.766 -0.764 2.752; H -0.539 1.343 2.804; H 0.347 1.119 4.321; H 0.943 2.261 3.102"}}, {"species": "propene", "name": "propene", "formula": "C3H6", "smiles": "C=CC", "spin": "singlet"}], "run_times": ["search over shapes, conformers and spins, with the learned potential OrbMol-v2, 3 runs (9 to 23 atoms): 18 to 147 s each on 4 vCPUs (AMD EPYC).", "PBE0-D3(BJ) relaxations and vibrations, in the DFT code, 2 runs (14 to 23 atoms): 141 to 471 s each on 8 vCPUs (AMD EPYC).", "single points in four functionals, with PBE0's charges and bond orders, in the DFT code, 3 runs (14 to 23 atoms): 145 to 310 s each on 8 vCPUs (AMD EPYC).", "PBE0-D3(BJ) relaxations and vibrations, in the DFT code (9 atoms): 12 s on 4 vCPUs (AMD EPYC).", "single points in four functionals, with PBE0's charges and bond orders, in the DFT code (9 atoms): 27 s on 4 vCPUs (AMD EPYC).", "PBE0 single points without and with spin–orbit coupling, in the DFT code, 2 runs (23 atoms): 27 to 30 s each on 8 vCPUs (AMD EPYC, Intel Xeon).", "CCSD(T) in a triple-zeta basis, and MP2 in a quadruple-zeta one, in the DFT code, 2 runs (23 atoms): 27 to 30 s each on one H200.", "PBE0 single points without and with spin–orbit coupling, in the DFT code, 2 runs (9 to 14 atoms): 4 to 14 s each on 4 vCPUs (AMD EPYC).", "CCSD(T) in a triple-zeta basis, and MP2 in a quadruple-zeta one, in the DFT code (14 atoms): 103 s on 16 vCPUs (AMD EPYC).", "CCSD(T) in a triple-zeta basis, and MP2 in a quadruple-zeta one, in the DFT code (9 atoms): 7 s on 8 vCPUs (AMD EPYC).", "search for the saddle point, with the learned potential OrbMol-v2 (23 atoms): 807 s on 4 vCPUs (AMD EPYC).", "PBE0-D3(BJ) saddle search and vibrations, in the DFT code (23 atoms): 612 s on 8 vCPUs (AMD EPYC)."]}